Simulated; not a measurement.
{"formula": "CaFeB14", "space_group": "Imma", "property": "band gap", "method": {"name": "HSE06, without phonons or spin–orbit coupling", "program": "dft", "known_error": "In our tests on 44 magnetic insulators of 3d metals, HSE06 missed the measured gap, mostly an edge of absorption, by 0.7 eV on average, and was usually too wide."}, "notes": ["Whether the gap is direct is judged in the zone of the magnetic cell, which is twice as large as the crystal's primitive cell and folds its bands.", "HSE06 can open a false gap in a magnetic chalcogenide, pnictide or intermetallic compound of V, Cr, Fe, Co or Ni that is really a metal, or make a real gap far too wide: in one of our tests three times the measured one.", "The remaining notes are on the crystal's structure and ground state.", "r²SCAN puts the magnetic metals Cr, Fe and Co too low in energy beside many of their compounds, so one that has been made can seem unstable, most of all where that element is among its competing phases.", "r²SCAN can choose the wrong magnetic order, or give one to a crystal that really has none."], "values": {"band_gap_eV": 1.44, "gap_type": "indirect", "least_direct_gap_eV": 1.68}, "structure": {"cell": {"a": 5.861, "b": 10.522, "c": 8.281}, "sites": [["Ca", "4e", 0, 0.25, 0.64], ["Fe", "4c", 0.25, 0.25, 0.25], ["B", "8h", 0, 0.0876, 0.1671], ["B", "8h", 0, 0.1402, 0.3716], ["B", "8h", 0, 0.1659, 0.9664], ["B", "16j", 0.1597, 0.0584, 0.8384], ["B", "16j", 0.2481, 0.0792, 0.0453]], "relaxed_in": "r²SCAN", "starting_structure": "a calculated one from the Alexandria database"}, "ground_state": {"method": "r²SCAN", "program": "dft", "energy_above_hull_meV_per_atom": 53, "band_gap_eV": 0.47, "magnetic_order": "antiferromagnetic"}, "run_times": {"this_property": ["HSE06 single point with band energies (64 atoms, 18 k-points, bands at 7 k-points, spin-polarised): 2.9 min on 16 vCPUs (Intel Xeon)."]}}